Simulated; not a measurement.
{"formula": "CsPaH2F8", "space_group": "P-3", "property": "spin–orbit splittings at the band edges", "method": {"name": "r²SCAN with spin–orbit coupling", "program": "dft", "known_error": "In our tests on 11 semiconductors with no atom heavier than tellurium, r²SCAN's split-off energies were typically 5% under the measured ones (in Carrier and Wei, arXiv:cond-mat/0403409), while its gaps are usually too narrow, and its spin splittings have had only one test against measurement (Sakano et al., arXiv:1205.3005)."}, "notes": ["The bands, and so the gap, were made self-consistent with spin–orbit coupling, with no atom moved.", "The crystal has an inversion, which with time reversal keeps every level twofold, so no band's spins are split.", "Coordinates of k are in the reciprocal axes of the conventional cell.", "The remaining notes are on the crystal's structure and ground state.", "Few compounds of Pa have been made, so a missing competing phase is likelier than usual.", "Where empty 5f levels set the gap, that in r²SCAN can be far narrower than a hybrid functional's, and we haven't tested it against measurement.", "With spin–orbit coupling a gap in r²SCAN is usually too narrow, so it needn't be nearer the real one than the gap without."], "caution": "Some of these results are doubtful; see the notes after them.", "values": {"r²SCAN_gap_without_the_coupling_eV": 4.88, "r²SCAN_gap_with_the_coupling_eV": 4.59, "valence_top_at": "near k = (0.48, 0, 0.02)", "conduction_bottom_at": "near k = (0.67, −0.33, 0.42)", "valence_spin_splitting_meV": 0, "valence_spin_splitting_coefficient_α_eV_Å": 0, "conduction_spin_splitting_meV": 0, "conduction_spin_splitting_coefficient_α_eV_Å": 0}, "structure": {"cell": {"a": 5.214, "c": 8.421}, "sites": [["Cs", "1a", 0, 0, 0], ["Pa", "1b", 0, 0, 0.5], ["H", "2d", "1/3", "2/3", 0.2068], ["F", "2d", "1/3", "2/3", 0.0948], ["F", "6g", 0.0222, 0.3299, 0.347]], "relaxed_in": "r²SCAN", "starting_structure": "a calculated one from the Alexandria database"}, "ground_state": {"method": "r²SCAN", "program": "dft", "energy_above_hull_meV_per_atom": 49, "magnetic_order": "none"}, "notes_on_the_results": {"notes": ["Without the coupling, the valence edge at M has three levels within 436 meV. With it, the second pair of levels there lies 259 meV lower than the first, and the third 785 meV lower. The closest fit to one threefold level has a split-off energy of 572 meV. That doesn't count as a value, since levels so far apart may be unrelated, and fit by chance.", "Without the coupling, the conduction edge isn't a threefold level that lies clear of the other bands, so it gets no split-off energy."]}, "run_times": {"this_property": ["r²SCAN+SOC single point with band energies (12 atoms, 48 k-points, with a search for the band edges over many further k-points): 16 s on 16 vCPUs (Intel Xeon)."]}}